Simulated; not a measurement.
{"formula": "RbBaTaO4", "space_group": "P2_1/m", "property": "refractive index and optical absorption", "method": {"name": "r²SCAN+rVV10 by independent particles, moved to HSE06's gap, without excitons, local fields, phonons or spin–orbit coupling", "program": "dft", "known_error": "In our tests on 54 crystals with direct gaps over 1.2 eV, it missed the refractive index measured below the gap by 3% on average, while Abbe numbers were about a quarter too high, and absorption near the edge was often only half the measured."}, "notes": ["The onsets share the error of HSE06's gap. In our tests on 35 oxides of early transition metals to which it gave over 4 eV, HSE06's gap was always wider than the measured one, mostly an edge of absorption, by 1.0 eV on average.", "The remaining notes are on the crystal's structure and ground state.", "In a wide-gap oxide of Ti, V, Nb, Ta, Mo or W, the gap in r²SCAN+rVV10 is typically 0 to 15% below the measured edge of absorption, by our tests."], "structure": {"cell": {"a": 6.918, "b": 6.257, "c": 8.109, "beta": 90.04}, "sites": [["Rb", "2e", 0.1098, 0.25, 0.3652], ["Ba", "2e", 0.3108, 0.25, 0.9109], ["Ta", "2e", 0.812, 0.25, 0.8576], ["O", "2e", 0.9336, 0.25, 0.059], ["O", "2e", 1.0053, 0.25, 0.6984], ["O", "4f", 0.3542, 0.5178, 0.1566]], "relaxed_in": "r²SCAN+rVV10", "starting_structure": "a calculated one from the Alexandria database"}, "values": {"refractive_index_at_long_wavelengths": 1.63, "electronic_permittivity": 2.65, "refractive_index_at_589_nm": 1.65, "refractive_index_at_589_nm_by_polarisation": {"along b": 1.63, "at 5° from c": 1.64, "nearly perpendicular to the bc plane": 1.68}, "birefringence_at_long_wavelengths": 0.041, "birefringence_at_589_nm": 0.044, "abbe_number": 45, "onset_of_direct_absorption_at_1_per_μm_eV": 5.8, "onset_above_band_gap_eV": 0.62, "onset_of_direct_absorption_at_10_per_μm_eV": 7.2, "direct_absorption_at_589_nm_per_μm": 0, "efficiency_of_an_ideal_solar_cell_0.5_μm_thick_by_direct_absorption_percent": 0.0}, "ground_state": {"method": "r²SCAN+rVV10", "program": "dft", "energy_above_hull_meV_per_atom": 145, "magnetic_order": "none"}, "notes_on_the_results": {"notes": ["Every transition is moved up by 0.99 eV, which makes the least direct gap 5.18 eV, as in HSE06. That is also its band gap.", "The transition across r²SCAN+rVV10's least direct gap, at Γ, is weak: its Kane energy 2|p|²/m is 0.17 eV, as a mean over polarisations. The first transition at that point whose mean Kane energy is 1 eV or more lies 1.87 eV higher.", "Direct absorption that is under 1 per μm, but can still matter in a thick piece, begins at the least direct gap of 5.18 eV.", "Some polarisation reaches 1 per μm at 5.74 eV, and at 5.89 eV all of them do, a spread of 0.15 eV. The first polarisation lies along b and the last at 6° from a, 90° apart.", "Up to 12 eV, the mean ε₂, smoothed by 0.1 eV, has peaks of 3.3 at 8.0 eV, 3.6 at 9.4 eV and 3.9 at 10.7 eV."]}, "run_times": {"this_property": ["HSE06 single point with band energies (14 atoms, 3×3×3 k-mesh, bands at 8 k-points): 16 s on 16 vCPUs (Intel Xeon).", "r²SCAN+rVV10 single point with independent-particle optics (14 atoms, 48 k-points, 24-point k-mesh for the optics, 141 bands, k·p interpolation between the k-points): 1.8 min on 4 vCPUs (Intel Xeon).", "r²SCAN+rVV10 single point with independent-particle optics (14 atoms, 48 k-points, 1 k-point for the optics, 53 empty bands): 52 s on 4 vCPUs (Intel Xeon).", "Together these used 15 vCPU-minutes."]}}